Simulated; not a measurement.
{"property": "core-level binding energies and their shifts (XPS)", "surface": "4H-SiC(0001), with one OH on each top Si atom", "species": "F2 (fluorine), after a reaction on the surface. It is split into F (bonded to the surface's Si) and HF (with H from the slab, with no bond to the surface). Within the adsorbate 1 F–F bond opened. Within the slab 1 Si–C and 1 O–H bonds opened and 1 C–O bond formed.", "structure_from": "r²SCAN+rVV10 in our DFT code relaxed it, after a search with a learned potential. That search was for the whole adsorbate and met this product on the way, so other products may lie lower, and the barrier to it wasn't calculated. In that functional it lies at -4.17 eV from the clean slab and the free adsorbate.", "series": ["Core levels of the products of the adsorption of fluorinating gases on 4H-SiC(0001), with one OH on each top Si atom, changing the gas", "Core levels of the products of the adsorption of F2 on hydroxylated (0001) faces of semiconductors, changing the compound"], "slab": "The slab was cut from the bulk crystal, with 4 bilayers and an H-capped back. The lowest bilayer and its H are held. The best arrangements from annealing with the learned potential PET-MAD-S were at most 0.01 eV lower in DFT. Here its cell has 48 C, 48 Si, 24 H, 12 O and 2 F in all, on 0.98 nm², which makes 1.02 of the added species per nm². The full, ordered layer is an idealised ending. It ends on a hexagonally stacked bilayer, which is one of this polytype's two sorts of terrace.", "definition": "A binding energy is the energy that takes one electron out of that atom's core shell, with the other electrons relaxed and the nuclei held, as in the main line of an X-ray photoelectron spectrum (XPS). It counts from the clean face's vacuum level, with the substrate's own lines held where they are on the clean face, as spectra are aligned in practice. A measured spectrum counts from the sample's Fermi level, and so lies several eV lower, so it's the distances between the lines here, the substrate's included, that compare with one. A shift is this line less the other, so that a positive one is a higher binding energy. Its initial-state part is the change in the depth of the shell's Kohn–Sham level without a hole, and its final-state part is the rest, which is negative where the hole is better screened. Satellites, multiplets and vibrations are left out.", "method": "Plane-wave PAW DFT in VASP 6.6.1, in r²SCAN, HSE06 and PBEsol, all on that one structure, with a cutoff of 450 eV, real-space projectors, Gaussian smearing of 0.05 eV, the Γ point, and the Coulomb kernel cut off across the vacuum. The PAW files are C, Si_GW, H, O and F. Each energy is the difference of two self-consistent total energies, with and without the hole (ΔSCF). The hole is spherical and has no spin, and the rest of the core is frozen. The runs have no spin. The electron leaves the slab. Our own classical correction turns the thin slab, with a hole in every cell, into a thick solid with one hole. It treats the hole as a charge in a layered dielectric (after Komsa and Pasquarello, Phys. Rev. Lett. 110, 095505, 2013), whose permittivity is the slab's own answer to a field in r²SCAN. With a hole the bands' fillings are held, with few or no empty bands, so VASP's warnings of too few bands and of their order are expected. The energy is minimised until a step gains under 3 meV, or for at most 16 steps (twice, if those still gain over 30), in PBEsol from the ground state's orbitals, and then in each other functional from the last one's. That aims at the state which grows out of the ground state, though where the hole pulls an empty level down, electrons can drift into it. Charges are Bader's, from critic2, and count the hole's own. They're only a rough guide to a shift, since a hole makes its atom's basin swell, and the border between two atoms of one element moves easily. So a species' gain of Bader electrons overstates what the hole draws from the slab, most of all where its atom is bonded to the surface. A bond here is a distance within about 0.4 Å of the sum of two covalent radii.", "scale": "The calculation gives only differences, so each functional is made to match one measured line of each element, which no shift depends on: F 1s at 694.31 eV in HF gas (as given by Beach, 1985); Si 2p3/2 at 107.1 eV in SiH4 gas (our estimate from the 107.3 eV that Ozaki et al., 2016 give for Si 2p, which we take for the doublet's centre); O 1s at 539.9 eV in H2O gas (as given by Ozaki et al., 2016); C 1s at 290.84 eV in CH4 gas (as given by Wang and Chong, 2025).", "known_errors": "Our lab check was on bare and ended faces of Si, Ge, diamond and SiC, small organic molecules on Si and Ge, and bare III–V faces. r²SCAN missed 31 measured shifts between two lines of one element in one sample by 0.12 eV on average, or 25% of their mean size (HSE06 by 0.12 eV and PBEsol by 0.14 eV), and by 0.6 at most, and had the right sign in 24 of the 25 of 0.2 eV or more. It missed 6 distances between lines of unlike elements by 0.17 eV on average, or 0.06% (HSE06 by 0.16 eV and PBEsol by 0.24 eV), and by 0.3 at most. In a change of those from one species or surface to another it missed by 0.23 eV, or 25% of the changes' mean size. That met our own marks. On the molecules by which we chose the PAW files, r²SCAN's shifts differed on average from those of all-electron PySCF, whose whole core relaxes, by 0.03 eV for F (3%; 8 molecules; 0.01 eV in the final-state part alone), 0.18 eV for Si (7%; 6 molecules; 0.11 eV in the final-state part alone), 0.03 eV for O (2%; 8 molecules; 0.05 eV in the final-state part alone) and 0.05 eV for C (1%; 10 molecules; 0.03 eV in the final-state part alone). In tests on a few insulators and semiconductors, a line moved by 0.03 eV on average and 0.16 at most with the holes twice as far apart, at the same coverage (21 holes, in PBEsol); by 0.03 eV on average and 0.10 at most with a thicker slab (9 holes, in PBEsol); by 0.01 eV on average and 0.08 at most with a finer k-mesh (15 holes, in PBEsol); by 0.03 eV on average and 0.13 at most with a cutoff of 600 eV and exact projectors (9 holes, in r²SCAN). Between our thin slabs of one compound, the distance of the substrate's own lines from each other varies by up to about 0.4 eV (0.7 in SrTiO₃). No shift of a surface species from a free molecule was checked against measurements, and such a one also has the error of the face's vacuum level. The lines are for this coverage, and include the field of the species in the other cells. In three PBEsol tests outside metals, a quarter of the coverage moved a line by 0.14 to 0.37 eV, or 14 to 27% of the species' change to the vacuum level. A line also depends on its structure: bonds 0.02 Å shorter moved one molecule's Hf 4f by 0.22 eV.", "substrate": {"about": "Its own lines are of a hole on one atom near the clean slab's middle, which is only 6 Å under its outermost atoms, moved by their initial-state shifts to the mean of that element's atoms there.", "binding_energy_eV": {"Si 2p3/2": {"r²SCAN": 105.33, "HSE06": 105.47, "PBEsol": 105.29}, "C 1s": {"r²SCAN": 287.65, "HSE06": 287.85, "PBEsol": 287.87}}, "electronic_permittivity_in_the_slab's_middle_in_r²SCAN": 6.6, "change_of_the_vacuum_level_from_the_clean_face's_in_r²SCAN_eV": 0.66}, "lines": [{"line": "F 1s", "atom": "F1", "which_is": "F, bonded to Si of the surface", "atoms_like_it_with_itself": 1, "bond_lengths_ang": {"surface Si": [1.6]}, "hydrogen_bonds": ["accepted from O, 1.84 Å from the H"], "height_over_the_clean_face's_outermost_heavy_atom_ang": 0.1, "binding_energy_eV": {"r²SCAN": 690.85, "HSE06": 690.78, "PBEsol": 690.8}, "shifts": [{"from": "free F2's F bonded to F", "eV": {"r²SCAN": -5.9, "HSE06": -5.95, "PBEsol": -6.04}, "initial-state_part_in_r²SCAN_eV": -3.22, "final-state_part_in_r²SCAN_eV": -2.68}], "in_r²SCAN": {"bader_charge_without_and_with_the_hole_e": [-0.84, -0.04], "species'_gain_of_bader_electrons_with_the_hole": 0.19, "correction_for_the_hole's_images_already_included_eV": 3.21}}, {"line": "F 1s", "atom": "F2", "which_is": "F in HF (which has no bond to the surface), bonded to H", "atoms_like_it_with_itself": 1, "bond_lengths_ang": {"H": [0.97]}, "hydrogen_bonds": ["accepted from O, 1.64 Å from the H", "donated to O, 1.49 Å from the H"], "height_over_the_clean_face's_outermost_heavy_atom_ang": 1.8, "binding_energy_eV": {"r²SCAN": 690.6, "HSE06": 690.55, "PBEsol": 690.57}, "shifts": [{"from": "free F2's F bonded to F", "eV": {"r²SCAN": -6.15, "HSE06": -6.18, "PBEsol": -6.27}, "initial-state_part_in_r²SCAN_eV": -4.37, "final-state_part_in_r²SCAN_eV": -1.78}], "in_r²SCAN": {"bader_charge_without_and_with_the_hole_e": [-0.79, 0.01], "species'_gain_of_bader_electrons_with_the_hole": 0.16, "correction_for_the_hole's_images_already_included_eV": 3.69}}, {"line": "Si 2p3/2", "atom": "Si3", "which_is": "surface Si bonded to O and 2 C, and to F of the species", "atoms_like_it_with_itself": 1, "bond_lengths_ang": {"O": [1.6], "C": [1.83, 1.84], "species F": [1.6]}, "height_over_the_clean_face's_outermost_heavy_atom_ang": -1.4, "binding_energy_eV": {"r²SCAN": 106.3, "HSE06": 106.4, "PBEsol": 106.17}, "shifts": [{"from": "the substrate's own line", "eV": {"r²SCAN": 0.97, "HSE06": 0.93, "PBEsol": 0.87}, "initial-state_part_in_r²SCAN_eV": 0.32, "final-state_part_in_r²SCAN_eV": 0.65}], "in_r²SCAN": {"bader_charge_without_and_with_the_hole_e": [3.0, 2.6], "correction_for_the_hole's_images_already_included_eV": 3.02}}, {"line": "O 1s", "atom": "O4", "which_is": "surface O bonded to C and Si", "atoms_like_it_with_itself": 1, "bond_lengths_ang": {"C": [1.47], "Si": [1.6]}, "height_over_the_clean_face's_outermost_heavy_atom_ang": -1.1, "binding_energy_eV": {"r²SCAN": 536.57, "HSE06": 536.59, "PBEsol": 536.64}, "in_r²SCAN": {"bader_charge_without_and_with_the_hole_e": [-1.35, -0.81], "correction_for_the_hole's_images_already_included_eV": 3.03}}, {"line": "C 1s", "atom": "C5", "which_is": "surface C bonded to O and 3 Si", "atoms_like_it_with_itself": 1, "bond_lengths_ang": {"O": [1.47], "Si": [1.85, 1.86, 1.95]}, "height_over_the_clean_face's_outermost_heavy_atom_ang": -2.2, "binding_energy_eV": {"r²SCAN": 289.05, "HSE06": 289.23, "PBEsol": 289.22}, "shifts": [{"from": "the substrate's own line", "eV": {"r²SCAN": 1.4, "HSE06": 1.38, "PBEsol": 1.36}, "initial-state_part_in_r²SCAN_eV": 1.06, "final-state_part_in_r²SCAN_eV": 0.34}], "in_r²SCAN": {"bader_charge_without_and_with_the_hole_e": [-1.55, -1.46], "correction_for_the_hole's_images_already_included_eV": 2.98}}], "agreement_of_the_functionals": {"shifts_whose_sign_they_agree_on": 4, "shifts_whose_sign_they_disagree_on": 0, "their_mean_span": "0.10 eV, or 3% of the shifts' mean size"}, "clean_face's_top_atoms'_binding_energies_in_r²SCAN_eV": ["O bonded to H and Si, 0.0 Å deep: 536.83", "Si bonded to O and 3 C, 1.6 Å deep: 105.71", "C bonded to 4 Si, 2.3 Å deep: 287.61"], "structure": {"about": "In Å, with z along the outward normal. The atoms with lines are numbered, and the rest of the species and the slab's nearest atoms follow.", "cell_ang": [[10.652, 0.0, 0.0], [-5.326, 9.225, 0.0], [0.0, 0.0, 23.0]], "atoms": ["F1 0.00 0.00 0.00", "F2 -1.75 -2.83 1.64", "Si3 -0.31 -0.41 -1.52", "O4 -1.18 -1.71 -1.21", "C5 -1.55 -2.61 -2.30", "H -2.43 -2.60 0.98", "O -3.44 -2.49 -0.11", "H -0.89 -3.68 0.53", "C -1.39 0.82 -2.34", "C 1.29 -0.79 -2.35", "H 1.70 0.59 0.39", "Si -3.32 -2.47 -1.77", "Si -0.51 -4.05 -1.74", "Si -1.42 -2.37 -4.23", "H -4.27 -2.92 0.18", "O 2.49 0.73 -0.15", "O -0.37 2.57 -0.15", "O -0.26 -4.04 -0.13", "Si 2.24 0.73 -1.78", "Si -0.51 2.38 -1.78", "C -1.42 -5.51 -2.40", "C -4.16 -3.98 -2.40", "C -4.05 -0.86 -2.39", "C -0.54 -3.90 -4.90", "Si -3.17 0.68 -1.74", "C -3.19 -2.38 -4.90", "C 1.24 -3.92 -2.40", "Si 2.12 -2.38 -1.76", "H -1.18 2.90 0.27", "Si -1.41 0.73 -4.24"]}, "run_times": ["the ground state of a slab in VASP, in PBEsol and then r²SCAN and then HSE06, with its answer to a field (134 atoms): 1,090 s on 16 vCPUs (AMD EPYC).", "a core hole of a slab in VASP, in PBEsol and then r²SCAN and then HSE06, 5 runs (134 atoms): 466 to 670 s each on 16 vCPUs (AMD EPYC, Intel Xeon)."]}